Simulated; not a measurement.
{"series": "Core levels after adsorption of Hf(NEtMe)4 on hydroxylated SiO₂", "what_changes": "its form and face", "about": "These values are gathered from the members' own records, and the series may have further members that aren't given here. A pair of members is compared in the methods that have both. The methods disagree on it if two put it in opposite orders, each by more than any stated margin, and it's otherwise too close to tell if one is within that margin. Signs are counted likewise. A percentage is null where the mean size is within the margin. Agreement between methods doesn't show that they're right.", "quantities": [{"quantity": "Hf 4f7/2 binding energy from the clean face's vacuum level, in eV", "methods_and_checks": ["Plane-wave PAW DFT in VASP 6.6.1, as the difference of total energies with and without a core hole, corrected on a surface for the hole's periodic images. Each functional takes the same structure, which r²SCAN+rVV10 in our DFT code relaxed, mostly from a learned potential's proposal. Each element's binding energies are tied to one measured line, so the functionals' agreement on their size shows little, and it's their changes between members that test them. The runs have a frozen core, and on our test molecules r²SCAN's 2p shifts of Al, Si, P and S were on average 6 to 7% larger than all-electron PySCF's, by up to 0.6 eV, and some metals' were off by as large a share or more. A small shift whose initial- and final-state parts nearly cancel can be off by a larger one. A member with unlike atoms of an element gives the sort that its note names. Unless the quantity names an element, that atom can be of another element from one member to the next, as the one that binds comes first. Outside metals each face has its own zero, its vacuum level, so a change of binding energy between faces includes that of their potentials, and spectra wouldn't show it as it stands. Members can differ in their site and coverage, and their own records have the known errors."], "members": [{"member": "α-cristobalite SiO₂(101) with 4.9 single silanols per nm²", "note": "4f7/2 of Hf in Hf(NEtMe)4 (which has no bond to the surface), bonded to 4 N; its own record has a doubt; its sort is unchecked against measurements", "r²SCAN": 20.37, "HSE06": 20.36, "PBEsol": 20.06}, {"member": "amorphous SiO₂ with 4.1 OH per nm²", "note": "4f7/2 of Hf in Hf(NEtMe)4, bonded to 4 N, and to O of the surface; its sort is unchecked against measurements", "r²SCAN": 20.81, "HSE06": 20.82, "PBEsol": 20.47}], "agreement": {"margin": 0.1, "all methods": {"on_each_member's_sign": {"agree": 2, "disagree": 0}, "on_each_pair's_order": {"agree": 1, "disagree": 0}}, "HSE06 against r²SCAN": {"on_each_member's_sign": {"agree": 2, "disagree": 0}, "on_each_pair's_order": {"agree": 1, "disagree": 0}, "mean_difference": 0.0, "mean_absolute_difference_as_percent_of_the_mean_size": 0.0, "mean_absolute_difference_in_changes_between_members_as_percent_of_their_mean_size": 4.5}, "PBEsol against r²SCAN": {"on_each_member's_sign": {"agree": 2, "disagree": 0}, "on_each_pair's_order": {"agree": 1, "disagree": 0}, "mean_difference": -0.325, "mean_absolute_difference_as_percent_of_the_mean_size": 1.6, "mean_absolute_difference_in_changes_between_members_as_percent_of_their_mean_size": 6.8}}}, {"quantity": "shift from free Hf(NEtMe)4's Hf bonded to 4 N, in eV", "methods_and_checks": ["Plane-wave PAW DFT in VASP 6.6.1, as the difference of total energies with and without a core hole, corrected on a surface for the hole's periodic images. Each functional takes the same structure, which r²SCAN+rVV10 in our DFT code relaxed, mostly from a learned potential's proposal. Each element's binding energies are tied to one measured line, so the functionals' agreement on their size shows little, and it's their changes between members that test them. The runs have a frozen core, and on our test molecules r²SCAN's 2p shifts of Al, Si, P and S were on average 6 to 7% larger than all-electron PySCF's, by up to 0.6 eV, and some metals' were off by as large a share or more. A small shift whose initial- and final-state parts nearly cancel can be off by a larger one. A member with unlike atoms of an element gives the sort that its note names. Unless the quantity names an element, that atom can be of another element from one member to the next, as the one that binds comes first. Outside metals each face has its own zero, its vacuum level, so a change of binding energy between faces includes that of their potentials, and spectra wouldn't show it as it stands. Members can differ in their site and coverage, and their own records have the known errors."], "members": [{"member": "α-cristobalite SiO₂(101) with 4.9 single silanols per nm²", "note": "4f7/2 of Hf in Hf(NEtMe)4 (which has no bond to the surface), bonded to 4 N; counted from free Hf(NEtMe)4's Hf bonded to 4 N; its own record has a doubt; its sort is unchecked against measurements", "r²SCAN": 0.23, "HSE06": 0.23, "PBEsol": 0.2}, {"member": "amorphous SiO₂ with 4.1 OH per nm²", "note": "4f7/2 of Hf in Hf(NEtMe)4, bonded to 4 N, and to O of the surface; counted from free Hf(NEtMe)4's Hf bonded to 4 N; its sort is unchecked against measurements", "r²SCAN": 0.67, "HSE06": 0.7, "PBEsol": 0.61}], "agreement": {"margin": 0.1, "all methods": {"on_each_member's_sign": {"agree": 2, "disagree": 0}, "on_each_pair's_order": {"agree": 1, "disagree": 0}}, "HSE06 against r²SCAN": {"on_each_member's_sign": {"agree": 2, "disagree": 0}, "on_each_pair's_order": {"agree": 1, "disagree": 0}, "mean_difference": 0.015, "mean_absolute_difference_as_percent_of_the_mean_size": 3.3, "mean_absolute_difference_in_changes_between_members_as_percent_of_their_mean_size": 6.8}, "PBEsol against r²SCAN": {"on_each_member's_sign": {"agree": 2, "disagree": 0}, "on_each_pair's_order": {"agree": 1, "disagree": 0}, "mean_difference": -0.045, "mean_absolute_difference_as_percent_of_the_mean_size": 10.0, "mean_absolute_difference_in_changes_between_members_as_percent_of_their_mean_size": 6.8}}}, {"quantity": "N 1s binding energy from the clean face's vacuum level, in eV", "methods_and_checks": ["Plane-wave PAW DFT in VASP 6.6.1, as the difference of total energies with and without a core hole, corrected on a surface for the hole's periodic images. Each functional takes the same structure, which r²SCAN+rVV10 in our DFT code relaxed, mostly from a learned potential's proposal. Each element's binding energies are tied to one measured line, so the functionals' agreement on their size shows little, and it's their changes between members that test them. The runs have a frozen core, and on our test molecules r²SCAN's 2p shifts of Al, Si, P and S were on average 6 to 7% larger than all-electron PySCF's, by up to 0.6 eV, and some metals' were off by as large a share or more. A small shift whose initial- and final-state parts nearly cancel can be off by a larger one. A member with unlike atoms of an element gives the sort that its note names. Unless the quantity names an element, that atom can be of another element from one member to the next, as the one that binds comes first. Outside metals each face has its own zero, its vacuum level, so a change of binding energy between faces includes that of their potentials, and spectra wouldn't show it as it stands. Members can differ in their site and coverage, and their own records have the known errors."], "members": [{"member": "α-cristobalite SiO₂(101) with 4.9 single silanols per nm²", "note": "1s of N in Hf(NEtMe)4 (which has no bond to the surface), bonded to 2 C and Hf; its own record has a doubt; its sort is unchecked against measurements", "r²SCAN": 402.96, "HSE06": 403.0, "PBEsol": 403.11}, {"member": "amorphous SiO₂ with 4.1 OH per nm²", "note": "1s of N in Hf(NEtMe)4, bonded to 2 C and Hf, and to Si of the surface; its sort is unchecked against measurements", "r²SCAN": 404.45, "HSE06": 404.56, "PBEsol": 404.58}], "agreement": {"margin": 0.1, "all methods": {"on_each_member's_sign": {"agree": 2, "disagree": 0}, "on_each_pair's_order": {"agree": 1, "disagree": 0}}, "HSE06 against r²SCAN": {"on_each_member's_sign": {"agree": 2, "disagree": 0}, "on_each_pair's_order": {"agree": 1, "disagree": 0}, "mean_difference": 0.075, "mean_absolute_difference_as_percent_of_the_mean_size": 0.0, "mean_absolute_difference_in_changes_between_members_as_percent_of_their_mean_size": 4.7}, "PBEsol against r²SCAN": {"on_each_member's_sign": {"agree": 2, "disagree": 0}, "on_each_pair's_order": {"agree": 1, "disagree": 0}, "mean_difference": 0.14, "mean_absolute_difference_as_percent_of_the_mean_size": 0.0, "mean_absolute_difference_in_changes_between_members_as_percent_of_their_mean_size": 1.3}}}, {"quantity": "shift from free Hf(NEtMe)4's N bonded to 2 C and Hf, in eV", "methods_and_checks": ["Plane-wave PAW DFT in VASP 6.6.1, as the difference of total energies with and without a core hole, corrected on a surface for the hole's periodic images. Each functional takes the same structure, which r²SCAN+rVV10 in our DFT code relaxed, mostly from a learned potential's proposal. Each element's binding energies are tied to one measured line, so the functionals' agreement on their size shows little, and it's their changes between members that test them. The runs have a frozen core, and on our test molecules r²SCAN's 2p shifts of Al, Si, P and S were on average 6 to 7% larger than all-electron PySCF's, by up to 0.6 eV, and some metals' were off by as large a share or more. A small shift whose initial- and final-state parts nearly cancel can be off by a larger one. A member with unlike atoms of an element gives the sort that its note names. Unless the quantity names an element, that atom can be of another element from one member to the next, as the one that binds comes first. Outside metals each face has its own zero, its vacuum level, so a change of binding energy between faces includes that of their potentials, and spectra wouldn't show it as it stands. Members can differ in their site and coverage, and their own records have the known errors."], "members": [{"member": "α-cristobalite SiO₂(101) with 4.9 single silanols per nm²", "note": "1s of N in Hf(NEtMe)4 (which has no bond to the surface), bonded to 2 C and Hf; counted from free Hf(NEtMe)4's N bonded to 2 C and Hf; its own record has a doubt; its sort is unchecked against measurements", "r²SCAN": 0.21, "HSE06": 0.18, "PBEsol": 0.18}, {"member": "amorphous SiO₂ with 4.1 OH per nm²", "note": "1s of N in Hf(NEtMe)4, bonded to 2 C and Hf, and to Si of the surface; counted from free Hf(NEtMe)4's N bonded to 2 C and Hf; its sort is unchecked against measurements", "r²SCAN": 1.68, "HSE06": 1.72, "PBEsol": 1.62}], "agreement": {"margin": 0.1, "all methods": {"on_each_member's_sign": {"agree": 2, "disagree": 0}, "on_each_pair's_order": {"agree": 1, "disagree": 0}}, "HSE06 against r²SCAN": {"on_each_member's_sign": {"agree": 2, "disagree": 0}, "on_each_pair's_order": {"agree": 1, "disagree": 0}, "mean_difference": 0.005, "mean_absolute_difference_as_percent_of_the_mean_size": 3.7, "mean_absolute_difference_in_changes_between_members_as_percent_of_their_mean_size": 4.8}, "PBEsol against r²SCAN": {"on_each_member's_sign": {"agree": 2, "disagree": 0}, "on_each_pair's_order": {"agree": 1, "disagree": 0}, "mean_difference": -0.045, "mean_absolute_difference_as_percent_of_the_mean_size": 4.8, "mean_absolute_difference_in_changes_between_members_as_percent_of_their_mean_size": 2.0}}}, {"quantity": "C 1s binding energy from the clean face's vacuum level, in eV", "methods_and_checks": ["Plane-wave PAW DFT in VASP 6.6.1, as the difference of total energies with and without a core hole, corrected on a surface for the hole's periodic images. Each functional takes the same structure, which r²SCAN+rVV10 in our DFT code relaxed, mostly from a learned potential's proposal. Each element's binding energies are tied to one measured line, so the functionals' agreement on their size shows little, and it's their changes between members that test them. The runs have a frozen core, and on our test molecules r²SCAN's 2p shifts of Al, Si, P and S were on average 6 to 7% larger than all-electron PySCF's, by up to 0.6 eV, and some metals' were off by as large a share or more. A small shift whose initial- and final-state parts nearly cancel can be off by a larger one. A member with unlike atoms of an element gives the sort that its note names. Unless the quantity names an element, that atom can be of another element from one member to the next, as the one that binds comes first. Outside metals each face has its own zero, its vacuum level, so a change of binding energy between faces includes that of their potentials, and spectra wouldn't show it as it stands. Members can differ in their site and coverage, and their own records have the known errors."], "members": [{"member": "α-cristobalite SiO₂(101) with 4.9 single silanols per nm²", "note": "1s of C in Hf(NEtMe)4 (which has no bond to the surface), bonded to 3 H and N; its own record has a doubt; its sort is unchecked against measurements", "r²SCAN": 290.82, "HSE06": 290.84, "PBEsol": 290.77}, {"member": "amorphous SiO₂ with 4.1 OH per nm²", "note": "1s of C in Hf(NEtMe)4, bonded to 3 H and N; its sort is unchecked against measurements", "r²SCAN": 290.85, "HSE06": 290.88, "PBEsol": 290.81}], "agreement": {"margin": 0.1, "all methods": {"on_each_member's_sign": {"agree": 2, "disagree": 0}, "on_each_pair's_order": {"agree": 0, "disagree": 0, "too_close_to_tell": 1}}, "HSE06 against r²SCAN": {"on_each_member's_sign": {"agree": 2, "disagree": 0}, "on_each_pair's_order": {"agree": 0, "disagree": 0, "too_close_to_tell": 1}, "mean_difference": 0.025, "mean_absolute_difference_as_percent_of_the_mean_size": 0.0, "mean_absolute_difference_in_changes_between_members_as_percent_of_their_mean_size": null}, "PBEsol against r²SCAN": {"on_each_member's_sign": {"agree": 2, "disagree": 0}, "on_each_pair's_order": {"agree": 0, "disagree": 0, "too_close_to_tell": 1}, "mean_difference": -0.045, "mean_absolute_difference_as_percent_of_the_mean_size": 0.0, "mean_absolute_difference_in_changes_between_members_as_percent_of_their_mean_size": null}}}, {"quantity": "shift from free Hf(NEtMe)4's C bonded to 3 H and N, in eV", "methods_and_checks": ["Plane-wave PAW DFT in VASP 6.6.1, as the difference of total energies with and without a core hole, corrected on a surface for the hole's periodic images. Each functional takes the same structure, which r²SCAN+rVV10 in our DFT code relaxed, mostly from a learned potential's proposal. Each element's binding energies are tied to one measured line, so the functionals' agreement on their size shows little, and it's their changes between members that test them. The runs have a frozen core, and on our test molecules r²SCAN's 2p shifts of Al, Si, P and S were on average 6 to 7% larger than all-electron PySCF's, by up to 0.6 eV, and some metals' were off by as large a share or more. A small shift whose initial- and final-state parts nearly cancel can be off by a larger one. A member with unlike atoms of an element gives the sort that its note names. Unless the quantity names an element, that atom can be of another element from one member to the next, as the one that binds comes first. Outside metals each face has its own zero, its vacuum level, so a change of binding energy between faces includes that of their potentials, and spectra wouldn't show it as it stands. Members can differ in their site and coverage, and their own records have the known errors."], "members": [{"member": "α-cristobalite SiO₂(101) with 4.9 single silanols per nm²", "note": "1s of C in Hf(NEtMe)4 (which has no bond to the surface), bonded to 3 H and N; counted from free Hf(NEtMe)4's C bonded to 3 H and N (the mean of 4 such atoms, at 290.79 eV in r²SCAN, which lie from 290.73 to 290.92); its own record has a doubt; its sort is unchecked against measurements", "r²SCAN": 0.03, "HSE06": 0.02, "PBEsol": 0.01}, {"member": "amorphous SiO₂ with 4.1 OH per nm²", "note": "1s of C in Hf(NEtMe)4, bonded to 3 H and N; counted from free Hf(NEtMe)4's C bonded to 3 H and N (the mean of 4 such atoms, at 290.79 eV in r²SCAN, which lie from 290.73 to 290.92); its sort is unchecked against measurements", "r²SCAN": 0.07, "HSE06": 0.07, "PBEsol": 0.05}], "agreement": {"margin": 0.1, "all methods": {"on_each_member's_sign": {"agree": 0, "disagree": 0, "too_close_to_tell": 2}, "on_each_pair's_order": {"agree": 0, "disagree": 0, "too_close_to_tell": 1}}, "HSE06 against r²SCAN": {"on_each_member's_sign": {"agree": 0, "disagree": 0, "too_close_to_tell": 2}, "on_each_pair's_order": {"agree": 0, "disagree": 0, "too_close_to_tell": 1}, "mean_difference": -0.005, "mean_absolute_difference_as_percent_of_the_mean_size": null, "mean_absolute_difference_in_changes_between_members_as_percent_of_their_mean_size": null}, "PBEsol against r²SCAN": {"on_each_member's_sign": {"agree": 0, "disagree": 0, "too_close_to_tell": 2}, "on_each_pair's_order": {"agree": 0, "disagree": 0, "too_close_to_tell": 1}, "mean_difference": -0.02, "mean_absolute_difference_as_percent_of_the_mean_size": null, "mean_absolute_difference_in_changes_between_members_as_percent_of_their_mean_size": null}}}, {"quantity": "shift from free Hf(NEtMe)4's C bonded to 2 H, N and C, in eV", "methods_and_checks": ["Plane-wave PAW DFT in VASP 6.6.1, as the difference of total energies with and without a core hole, corrected on a surface for the hole's periodic images. Each functional takes the same structure, which r²SCAN+rVV10 in our DFT code relaxed, mostly from a learned potential's proposal. Each element's binding energies are tied to one measured line, so the functionals' agreement on their size shows little, and it's their changes between members that test them. The runs have a frozen core, and on our test molecules r²SCAN's 2p shifts of Al, Si, P and S were on average 6 to 7% larger than all-electron PySCF's, by up to 0.6 eV, and some metals' were off by as large a share or more. A small shift whose initial- and final-state parts nearly cancel can be off by a larger one. A member with unlike atoms of an element gives the sort that its note names. Unless the quantity names an element, that atom can be of another element from one member to the next, as the one that binds comes first. Outside metals each face has its own zero, its vacuum level, so a change of binding energy between faces includes that of their potentials, and spectra wouldn't show it as it stands. Members can differ in their site and coverage, and their own records have the known errors."], "members": [{"member": "α-cristobalite SiO₂(101) with 4.9 single silanols per nm²", "note": "1s of C in Hf(NEtMe)4 (which has no bond to the surface), bonded to 2 H, N and C; counted from free Hf(NEtMe)4's C bonded to 2 H, N and C; its own record has a doubt; its sort is unchecked against measurements", "r²SCAN": 0.09, "HSE06": 0.09, "PBEsol": 0.06}, {"member": "amorphous SiO₂ with 4.1 OH per nm²", "note": "1s of C in Hf(NEtMe)4, bonded to 2 H, N and C; the mean of 3 at 0.07 and 1 at 0.64 in r²SCAN; counted from free Hf(NEtMe)4's C bonded to 2 H, N and C; its sort is unchecked against measurements", "r²SCAN": 0.21, "HSE06": 0.22, "PBEsol": 0.16}], "agreement": {"margin": 0.1, "all methods": {"on_each_member's_sign": {"agree": 1, "disagree": 0, "too_close_to_tell": 1}, "on_each_pair's_order": {"agree": 0, "disagree": 0, "too_close_to_tell": 1}}, "HSE06 against r²SCAN": {"on_each_member's_sign": {"agree": 1, "disagree": 0, "too_close_to_tell": 1}, "on_each_pair's_order": {"agree": 1, "disagree": 0}, "mean_difference": 0.005, "mean_absolute_difference_as_percent_of_the_mean_size": 3.3, "mean_absolute_difference_in_changes_between_members_as_percent_of_their_mean_size": 8.3}, "PBEsol against r²SCAN": {"on_each_member's_sign": {"agree": 1, "disagree": 0, "too_close_to_tell": 1}, "on_each_pair's_order": {"agree": 0, "disagree": 0, "too_close_to_tell": 1}, "mean_difference": -0.04, "mean_absolute_difference_as_percent_of_the_mean_size": 26.7, "mean_absolute_difference_in_changes_between_members_as_percent_of_their_mean_size": 16.7}}}, {"quantity": "shift from free Hf(NEtMe)4's C bonded to 3 H and C, in eV", "methods_and_checks": ["Plane-wave PAW DFT in VASP 6.6.1, as the difference of total energies with and without a core hole, corrected on a surface for the hole's periodic images. Each functional takes the same structure, which r²SCAN+rVV10 in our DFT code relaxed, mostly from a learned potential's proposal. Each element's binding energies are tied to one measured line, so the functionals' agreement on their size shows little, and it's their changes between members that test them. The runs have a frozen core, and on our test molecules r²SCAN's 2p shifts of Al, Si, P and S were on average 6 to 7% larger than all-electron PySCF's, by up to 0.6 eV, and some metals' were off by as large a share or more. A small shift whose initial- and final-state parts nearly cancel can be off by a larger one. A member with unlike atoms of an element gives the sort that its note names. Unless the quantity names an element, that atom can be of another element from one member to the next, as the one that binds comes first. Outside metals each face has its own zero, its vacuum level, so a change of binding energy between faces includes that of their potentials, and spectra wouldn't show it as it stands. Members can differ in their site and coverage, and their own records have the known errors."], "members": [{"member": "α-cristobalite SiO₂(101) with 4.9 single silanols per nm²", "note": "1s of C in Hf(NEtMe)4 (which has no bond to the surface), bonded to 3 H and C; the mean of 3 at -0.22 and 1 at 0.31 in r²SCAN; counted from free Hf(NEtMe)4's C bonded to 3 H and C; its own record has a doubt; its sort is unchecked against measurements", "r²SCAN": -0.09, "HSE06": -0.09, "PBEsol": -0.15}, {"member": "amorphous SiO₂ with 4.1 OH per nm²", "note": "1s of C in Hf(NEtMe)4, bonded to 3 H and C; the mean of 2 at -0.31 and 2 at 0.28 in r²SCAN; counted from free Hf(NEtMe)4's C bonded to 3 H and C; its sort is unchecked against measurements", "r²SCAN": -0.01, "HSE06": 0.0, "PBEsol": -0.04}], "agreement": {"margin": 0.1, "all methods": {"on_each_member's_sign": {"agree": 0, "disagree": 0, "too_close_to_tell": 2}, "on_each_pair's_order": {"agree": 0, "disagree": 0, "too_close_to_tell": 1}}, "HSE06 against r²SCAN": {"on_each_member's_sign": {"agree": 0, "disagree": 0, "too_close_to_tell": 2}, "on_each_pair's_order": {"agree": 0, "disagree": 0, "too_close_to_tell": 1}, "mean_difference": 0.005, "mean_absolute_difference_as_percent_of_the_mean_size": null, "mean_absolute_difference_in_changes_between_members_as_percent_of_their_mean_size": null}, "PBEsol against r²SCAN": {"on_each_member's_sign": {"agree": 0, "disagree": 0, "too_close_to_tell": 2}, "on_each_pair's_order": {"agree": 0, "disagree": 0, "too_close_to_tell": 1}, "mean_difference": -0.045, "mean_absolute_difference_as_percent_of_the_mean_size": null, "mean_absolute_difference_in_changes_between_members_as_percent_of_their_mean_size": null}}}]}